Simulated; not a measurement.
{"formula": "CeAl2", "space_group": "Fd-3m", "property": "relaxed structure and ground state", "method": {"name": "MS2", "program": "VASP 6.6.1", "in_general": "The crystal is relaxed with density functional theory in VASP, a plane-wave PAW code, using MS2, a meta-GGA functional, with spin. DFT starts from a learned potential's guess (PET-MAD or PET-OMat) where that lies near the starting structure, and from the starting structure too where the guess goes far. A few collinear magnetic orders are tried wherever a moment survives, and the relaxation keeps the starting symmetry unless such an order lowers it. All this is at 0 K, for perfectly ordered crystals, without zero-point energy, spin–orbit coupling, a Hubbard U or long-range dispersion forces. VASP gives the energies, forces and stresses, and our own optimiser moves the atoms and the cell, with the stress corrected for the finite cutoff. In our tests, runs on one structure settled in states up to 0.17 eV per atom apart, and volumes were up to 8% too small.", "caveats": ["In our tests on magnetic metals, MS2's runs in VASP on one structure settled in states up to 0.17 eV per atom apart."]}, "notes": ["Ce's 4f electrons are in the valence. Functionals often place such levels poorly, and we haven't tested MS2 on them."], "caution": "Some of these results are doubtful; see the notes after them.", "values": {"volume_Å3_per_atom": 20.84, "density_g_per_cm3": 5.16, "formation_energy_eV_per_atom": -0.486, "band_gap_eV": 0.0, "magnetic_order": "ferromagnetic", "net_spin_moment_μB_per_formula_unit": 1.06, "largest_atomic_spin_moment_μB": 0.9}, "structure": {"origin_choice": 2, "cell": {"a": 7.937}, "sites": [["Ce", "8a", 0.125, 0.125, 0.125], ["Al", "16d", 0.5, 0.5, 0.5]], "relaxed_in": "MS2", "starting_structure": "a measured one from the Crystallography Open Database", "before_relaxation": {"space_group": "Fd-3m", "origin_choice": 2, "cell": {"a": 8.05}, "sites": [["Ce", "8a", 0.125, 0.125, 0.125], ["Al", "16d", 0.5, 0.5, 0.5]]}}, "measured": ["Measured at an unlisted temperature: a = 8.050 Å (Lees and Coles, Journal of Magnetism and Magnetic Materials 116, 386, 1992; COD 1540243). The relaxed volume is 4.2% smaller."], "notes_on_the_results": {"notes": ["Relaxed CeAl₂: space group Fd-3m, 6 atoms in the primitive cell, 20.84 Å³ per atom, 5.16 g/cm³", "Neighbours: Ce has 12 Al at 3.29 Å and 4 Ce at 3.44 Å. Al has 6 Al at 2.81 Å and 6 Ce at 3.29 Å [icosahedron].", "Formation energy: −0.486 eV per atom, from fcc Ce (space group Fm-3m) and fcc Al (space group Fm-3m).", "Magnetism: undecided, since an order that lay near or below parallel spins in rougher runs has no final run on this structure. The results here are for the lowest that has one, which is ferromagnetic, with a net moment of 1.06 μB per formula unit (μ₀M = 0.197 T). The moments within atomic spheres, whose radii are about 0.4 of each atom's shortest bond and so grow with it, are Ce 0.90 μB.", "This is the lowest state found from seven collinear starts. On the structure to which parallel spins first relaxed, rougher runs with fewer k-points give the states these energies in meV per Ce, by the share of Ce–Ce pairs that are opposed: 1/4 at 3.43 Å and 3/4 at 6.56 Å, −15.2; 1/4 at 3.43 Å and 7/12 at 6.56 Å, −8.3; half at 3.43 Å and half at 6.56 Å, −6.2; parallel, 0. With each relaxed and with the full k-points, the best other state lies 4.5 meV per Ce higher. The list leaves out further states, from +17.5 up.", "Parallel spins gain 31 meV per Ce by a distortion that changes the crystal's symmetry, to which an opposed order led. Much of that gain may come from another filling of the f orbitals, and not from the atoms' moves.", "That distortion strains the crystal by up to 0.2% and shifts atoms by up to 0.04 Å, which is averaged out in the structure above.", "Another order, which lay 8.3 meV per Ce below parallel spins in the rougher runs, has no final run on this state's structure. So their lead may be smaller, and none is counted.", "Band gap (MS2): none, so it is a metal. The density of states at the Fermi level, averaged over about 0.1 eV, is 1.31 per eV per atom. Its spin polarisation is 50%, in favour of the majority spin."], "on_the_method": {"caveats": ["Another order, which lay 8.3 meV per Ce below parallel spins in the rougher runs, has no final run on this state's structure. So their lead may be smaller, and none is counted."]}}, "run_times": {"this_calculation": ["VASP, MS2 single point, 12 runs: from 49 s (6 atoms, 4×4×4 k-mesh, spin-polarised, light settings) to 17 min (12 atoms, 108 k-points, spin-polarised, light settings) on 4 vCPUs (AMD EPYC), summing to 76 min.", "VASP, MS2 single point, 4 runs (spin-polarised): from 8.2 min (12 atoms, 256 k-points) to 30 min (24 atoms, 64 k-points, light settings) on 16 vCPUs (AMD EPYC), summing to 74 min.", "The learned potential PET-OMat, finite-difference Hessian to precondition DFT's relaxation, 4 runs: from 9 s (6 atoms) to 11 s (12 atoms) on 4 vCPUs (AMD EPYC), summing to 38 s.", "VASP, MS2 relaxation, 3 runs (spin-polarised): from 2.9 min (6 atoms, 6×6×6 k-mesh, 2 steps) to 4.8 h (12 atoms, 96 k-points, 14 steps) on 16 vCPUs (AMD EPYC), summing to 5.1 h.", "VASP, MS2 relaxation, unfinished (12 atoms, 256 k-points, spin-polarised): 6.0 h on 16 vCPUs (AMD EPYC).", "VASP, MS2 single point with band energies (6 atoms, 7×7×7 k-mesh, bands at 111 k-points, spin-polarised): 9.7 min on 16 vCPUs (AMD EPYC).", "Together these used 206 vCPU-hours."]}}